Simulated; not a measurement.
{"material": "amorphous SiO₂/largely crystalline HfO₂ with an oxide layer of 75% Ge and 25% Ca", "family": "dipole layers between amorphous silica and largely crystalline hafnia", "design": {"dopant": "Ge", "codopant": "Ca", "share": 25}, "added_cations_1e14_per_cm2": {"Ca": 1.81, "Ge": 5.44}, "method": "Learned potentials made this structure. NEP89 quenched the two films, and PET-MAD relaxed them, and then, with every mass set to 25 u, melted the middle of the stack at 5000 K, held it at 3200 K for 4.5 ps, cooled it to 1400 K in 9 ps and then to 100 K, and relaxed it. r²SCAN at 500 eV (PAW, Γ point, dipole correction) then relaxed it for up to 12 steps, towards 0.12 eV/Å. Atoms tagged 0 stayed where the potentials put them, and those tagged 2 moved as one body. The undoped stacks' and crystalline oxides' values were calculated beforehand in the DFT code, with the same PAW files. A threshold shift is the vacuum step of a blank, which is the same stack with a layer of HfO₂, less this stack's.", "check_against_measurements": "This method missed its check: for six elements, differences between mean shifts were 0.32 V off, where 0.25 was allowed and predicting no change gives 0.44. That supports a large change's direction, and not its size. The other quantities are unchecked. No measured shift was compared for Ca. No measured shift was compared for Ge.", "limits": "There is no silicon channel, gate metal or fixed charge, and the layer was put at the interface by hand. The potentials have no explicit long-range electrostatics. PET-MAD's energies favour large dipoles more than r²SCAN's do, so it probably exaggerates differences between layers. The slab's free faces can set its gap. The melt's height is fixed by an assumed volume for each oxide, which the added thickness mostly repeats.", "note": "This is one small glass. Its step scatters from glass to glass by 0.6 to 1.2 V, depending on the layer, so only the mean of many is a prediction. A state's shares are as the DFT code divides it among the atoms, and another division would give other shares.", "zero_of_the_shifts": "The blank only adds HfO₂ to HfO₂, which should shift nothing, yet its vacuum step lies 0.26 ± 0.05 V from that of the stack with no layer, for an unknown cause. So the zero of these shifts is unsure by about that much, and those from the blank were mostly more negative than the measured ones. This layer's mean shift is negative from the blank and positive from the stack with no layer, so the calculation doesn't show which way it moves a threshold.", "threshold_shift_of_all_cells_V": {"mean": -0.26, "standard_error": 0.087, "cells": 128, "mean_from_the_stack_with_no_layer": 0.005}, "r2SCAN": {"vacuum_step_hafnia_less_silica_eV": -1.637, "slab_gap_eV": 3.661, "highest_filled_state_shares": {"O": 0.94, "Si": 0.04, "Hf": 0.0, "Ge": 0.0, "Ca": 0.01}, "lowest_empty_state_shares": {"O": 0.41, "Si": 0.0, "Hf": 0.57, "Ge": 0.02, "Ca": 0.0}, "threshold_shift_V": 0.015, "largest_force_left_eV_per_angstrom": 0.094, "dopants": {"Ca": {"effective_coordination_number": 3.98, "oxygen_bond_angstrom": 2.294, "share_of_its_oxygens_on_Si": 0.22, "share_of_its_oxygens_on_Hf": 0.44}, "Ge": {"effective_coordination_number": 3.86, "oxygen_bond_angstrom": 1.756, "share_of_its_oxygens_on_Si": 0.05, "share_of_its_oxygens_on_Hf": 0.63}}, "Si_O_Si_bridges": 47, "oxygens_on_one_Si": 2, "O_O_bonds": 0}, "structure_from_the_learned_potentials": {"cell_angstrom": [10.5, 10.5, 29.0], "elements": "O Si O Si O O O Si Si Si Si O O O O O O O Si O O O O O O O O Si Si O O O Si Si Si Si O O O O O Si O Si Si O O Si O O O Si Si Si O O Si O O O O O O O O O O Si Si O O Si O O O O Hf O Hf O Hf O O O O O O O Hf O O O O Hf O Hf Hf Hf Hf Hf O O O O O O O O Hf Hf O O O O O O O O Hf Hf O O Hf O Hf O O Hf O Hf O Hf O O Hf O Hf O Hf Hf O Hf O O O O O O Ge Ca Ge Ge O Ge Ge Ge O O O O O O Ca O O O", "tags": "1110001101110111100011001101110100101100111100011110000000010000010000011221121111111212211212212211222212111121112221121222222221121121221211221111111111111111111111", "positions_angstrom": [[8.353, 5.068, 11.986], [3.442, 2.116, 11.952], [6.625, 2.418, 10.109], [8.991, 2.382, 6.382], [5.299, 9.043, 7.281], [9.316, 6.219, 5.296], [2.474, 0.994, 12.756], [8.894, 0.655, 11.536], [4.609, 7.704, 7.864], [2.053, 4.734, 11.508], [6.416, 2.334, 11.738], [1.788, 0.003, 10.39], [9.418, 9.768, 7.644], [10.402, 1.124, 11.98], [6.923, 5.551, 9.573], [2.544, 6.145, 11.986], [4.371, 5.105, 9.592], [3.86, 3.095, 8.17], [1.38, 1.75, 6.741], [6.755, 5.609, 5.289], [2.885, 3.56, 12.377], [4.939, 7.574, 9.465], [10.026, 8.776, 5.295], [5.055, 3.831, 6.03], [6.308, 3.75, 12.485], [8.748, 0.972, 9.944], [8.08, 2.36, 7.736], [5.494, 6.142, 10.078], [9.767, 5.537, 11.43], [9.966, 7.051, 12.002], [10.437, 7.407, 7.494], [6.234, 9.608, 16.393], [5.292, 5.45, 5.962], [2.692, 6.386, 6.313], [2.67, 0.919, 9.404], [8.342, 5.941, 8.922], [5.796, 6.198, 11.682], [9.626, 5.549, 9.804], [0.071, 2.704, 6.655], [8.96, 0.892, 5.678], [2.026, 4.37, 9.886], [1.269, 0.234, 11.908], [0.447, 4.56, 11.894], [10.128, 8.558, 11.51], [9.948, 10.167, 6.146], [8.339, 5.241, 7.481], [8.464, 3.611, 5.463], [7.526, 1.542, 9.039], [8.85, 9.542, 11.788], [0.881, 9.218, 12.358], [7.66, 1.411, 12.296], [4.161, 2.634, 6.648], [5.199, 0.071, 7.796], [8.218, 5.172, 5.862], [0.951, 0.298, 6.143], [2.693, 2.35, 5.976], [10.4, 7.28, 5.863], [2.547, 5.174, 7.406], [3.906, 0.121, 8.775], [10.365, 8.598, 9.897], [8.208, 7.57, 8.763], [5.4, 6.366, 7.329], [3.919, 6.022, 5.279], [6.625, 0.3, 8.504], [1.715, 1.569, 8.305], [3.238, 2.044, 10.379], [4.995, 1.237, 6.67], [9.597, 8.398, 8.494], [3.162, 4.442, 8.734], [3.12, 7.67, 7.207], [1.366, 6.71, 5.462], [6.846, 5.273, 12.523], [5.152, 4.657, 17.905], [1.751, 9.696, 23.717], [1.752, 6.198, 23.721], [10.468, 4.492, 17.913], [3.878, 4.412, 19.666], [1.75, 2.695, 23.717], [6.625, 9.804, 18.501], [0.144, 6.177, 19.971], [3.814, 0.946, 19.544], [2.902, 7.76, 17.75], [1.128, 3.004, 16.103], [5.316, 6.048, 20.093], [8.418, 10.338, 14.976], [4.156, 4.448, 21.708], [0.442, 9.567, 15.989], [9.406, 4.454, 21.706], [2.902, 7.947, 23.293], [5.267, 9.722, 20.095], [0.075, 9.705, 20.141], [9.41, 7.946, 21.708], [9.139, 7.627, 15.019], [2.899, 0.946, 23.29], [6.677, 0.949, 21.904], [1.499, 6.347, 18.206], [0.316, 9.696, 22.188], [5.567, 6.198, 22.192], [4.018, 7.952, 19.541], [9.442, 8.107, 19.527], [9.403, 0.952, 21.705], [1.431, 4.448, 21.903], [9.442, 9.7, 23.656], [9.44, 2.7, 23.657], [6.981, 5.898, 14.0], [9.444, 6.198, 23.663], [2.651, 4.44, 17.864], [8.535, 8.976, 17.616], [1.788, 9.607, 17.512], [9.262, 4.609, 19.597], [6.681, 4.449, 21.901], [2.828, 6.209, 19.775], [10.251, 2.736, 19.927], [4.609, 8.0, 14.382], [4.152, 0.947, 21.707], [7.003, 6.197, 23.72], [4.193, 9.699, 23.665], [2.603, 2.705, 19.775], [6.247, 2.59, 17.887], [8.148, 0.948, 23.289], [2.819, 9.66, 19.43], [4.193, 6.195, 23.661], [8.152, 7.947, 23.291], [1.436, 7.947, 21.901], [2.899, 4.445, 23.291], [7.0, 2.7, 23.718], [6.683, 7.946, 21.903], [5.563, 2.699, 22.191], [7.002, 9.696, 23.718], [9.315, 0.759, 19.619], [0.094, 0.881, 18.105], [5.564, 9.697, 22.192], [7.566, 4.054, 18.703], [8.039, 9.554, 19.949], [0.314, 2.698, 22.188], [5.699, 7.908, 18.349], [8.15, 4.448, 23.291], [1.428, 0.947, 21.901], [1.202, 2.547, 18.226], [0.316, 6.199, 22.191], [5.218, 2.757, 19.91], [6.604, 6.071, 18.416], [4.158, 7.953, 21.71], [4.19, 2.697, 23.66], [1.203, 6.016, 16.124], [3.196, 9.86, 16.008], [9.336, 4.729, 15.119], [4.489, 2.711, 16.513], [4.743, 9.362, 15.319], [3.0, 1.52, 15.344], [3.929, 4.348, 16.553], [9.266, 9.111, 15.976], [5.314, 0.418, 14.529], [6.874, 0.54, 15.394], [0.281, 4.548, 16.067], [8.238, 6.141, 15.166], [0.426, 8.037, 18.156], [7.1, 2.07, 16.139], [8.189, 6.436, 19.554], [7.426, 6.145, 16.673], [2.55, 1.115, 17.767], [5.218, 0.804, 18.131], [2.784, 6.808, 14.064], [4.981, 1.697, 12.177], [7.627, 1.227, 18.658], [3.775, 5.158, 15.125]]}, "structure_after_r2SCAN": {"cell_angstrom": [10.5, 10.5, 29.0], "elements": "O Si O Si O O O Si Si Si Si O O O O O O O Si O O O O O O O O Si Si O O O Si Si Si Si O O O O O Si O Si Si O O Si O O O Si Si Si O O Si O O O O O O O O O O Si Si O O Si O O O O Hf O Hf O Hf O O O O O O O Hf O O O O Hf O Hf Hf Hf Hf Hf O O O O O O O O Hf Hf O O O O O O O O Hf Hf O O Hf O Hf O O Hf O Hf O Hf O O Hf O Hf O Hf Hf O Hf O O O O O O Ge Ca Ge Ge O Ge Ge Ge O O O O O O Ca O O O", "tags": "1110001101110111100011001101110100101100111100011110000000010000010000011221121111111212211212212211222212111121112221121222222221121121221211221111111111111111111111", "positions_angstrom": [[8.308, 5.12, 12.068], [3.424, 2.095, 11.954], [6.616, 2.417, 10.085], [8.991, 2.382, 6.382], [5.299, 9.043, 7.281], [9.316, 6.219, 5.296], [2.438, 0.976, 12.744], [8.868, 0.637, 11.527], [4.609, 7.704, 7.864], [2.007, 4.702, 11.492], [6.391, 2.32, 11.706], [1.768, -0.011, 10.373], [9.418, 9.768, 7.644], [10.376, 1.102, 11.977], [6.916, 5.563, 9.571], [2.479, 6.118, 11.96], [4.362, 5.109, 9.586], [3.86, 3.095, 8.17], [1.38, 1.75, 6.741], [6.755, 5.609, 5.289], [2.842, 3.532, 12.357], [4.93, 7.582, 9.46], [10.026, 8.776, 5.295], [5.055, 3.831, 6.03], [6.264, 3.744, 12.424], [8.741, 0.958, 9.937], [8.08, 2.36, 7.736], [5.482, 6.15, 10.061], [9.724, 5.527, 11.463], [9.96, 7.043, 12.014], [10.437, 7.407, 7.494], [5.9, 9.596, 16.412], [5.292, 5.45, 5.962], [2.692, 6.386, 6.313], [2.663, 0.909, 9.399], [8.342, 5.941, 8.922], [5.752, 6.212, 11.661], [9.589, 5.522, 9.838], [0.071, 2.704, 6.655], [8.96, 0.892, 5.678], [2.012, 4.34, 9.874], [1.246, 0.217, 11.885], [0.399, 4.525, 11.899], [10.109, 8.546, 11.509], [9.948, 10.167, 6.146], [8.339, 5.241, 7.481], [8.464, 3.611, 5.463], [7.526, 1.538, 9.031], [8.825, 9.524, 11.784], [0.862, 9.207, 12.351], [7.636, 1.404, 12.273], [4.161, 2.634, 6.648], [5.199, 0.071, 7.796], [8.218, 5.172, 5.862], [0.951, 0.298, 6.143], [2.693, 2.35, 5.976], [10.4, 7.28, 5.863], [2.547, 5.174, 7.406], [3.906, 0.121, 8.775], [10.357, 8.588, 9.9], [8.208, 7.57, 8.763], [5.4, 6.366, 7.329], [3.919, 6.022, 5.279], [6.625, 0.3, 8.504], [1.715, 1.569, 8.305], [3.226, 2.023, 10.383], [4.995, 1.237, 6.67], [9.597, 8.398, 8.494], [3.162, 4.442, 8.734], [3.12, 7.67, 7.207], [1.366, 6.71, 5.462], [6.764, 5.272, 12.518], [4.78, 4.645, 17.876], [1.336, 9.654, 23.716], [1.337, 6.156, 23.721], [10.095, 4.452, 17.91], [3.508, 4.377, 19.662], [1.334, 2.653, 23.717], [6.246, 9.767, 18.517], [-0.244, 6.132, 19.967], [3.426, 0.899, 19.545], [2.539, 7.713, 17.761], [0.794, 2.947, 16.123], [4.936, 6.01, 20.087], [8.088, 10.32, 14.988], [3.741, 4.406, 21.707], [0.101, 9.585, 16.01], [8.991, 4.411, 21.706], [2.487, 7.904, 23.292], [4.871, 9.67, 20.1], [-0.316, 9.666, 20.14], [8.994, 7.904, 21.708], [8.855, 7.617, 15.051], [2.483, 0.904, 23.289], [6.262, 0.906, 21.904], [1.121, 6.308, 18.225], [-0.099, 9.654, 22.187], [5.152, 6.155, 22.191], [3.642, 7.905, 19.54], [9.059, 8.076, 19.514], [8.988, 0.91, 21.704], [1.016, 4.406, 21.902], [9.027, 9.658, 23.655], [9.025, 2.658, 23.657], [6.754, 5.861, 14.013], [9.029, 6.156, 23.663], [2.284, 4.391, 17.88], [8.199, 8.98, 17.636], [1.441, 9.554, 17.512], [8.876, 4.573, 19.592], [6.266, 4.407, 21.901], [2.443, 6.162, 19.788], [9.868, 2.702, 19.936], [4.328, 7.868, 14.526], [3.737, 0.905, 21.707], [6.588, 6.155, 23.72], [3.778, 9.656, 23.665], [2.223, 2.665, 19.787], [5.877, 2.548, 17.888], [7.733, 0.906, 23.289], [2.433, 9.61, 19.444], [3.778, 6.153, 23.66], [7.737, 7.905, 23.291], [1.021, 7.905, 21.901], [2.484, 4.403, 23.291], [6.585, 2.658, 23.718], [6.268, 7.904, 21.903], [5.148, 2.657, 22.191], [6.587, 9.654, 23.718], [8.928, 0.723, 19.615], [-0.285, 0.856, 18.118], [5.149, 9.654, 22.192], [7.176, 4.026, 18.716], [7.65, 9.516, 19.958], [-0.102, 2.656, 22.188], [5.322, 7.872, 18.338], [7.735, 4.406, 23.29], [1.012, 0.905, 21.9], [0.829, 2.5, 18.248], [-0.1, 6.156, 22.191], [4.834, 2.725, 19.905], [6.236, 6.043, 18.403], [3.743, 7.911, 21.71], [3.775, 2.655, 23.659], [0.884, 5.973, 16.145], [2.868, 9.824, 16.016], [9.052, 4.704, 15.112], [4.113, 2.642, 16.567], [4.413, 9.308, 15.345], [2.632, 1.482, 15.352], [3.546, 4.28, 16.558], [8.934, 9.11, 15.996], [4.986, 0.333, 14.499], [6.532, 0.5, 15.382], [-0.023, 4.498, 16.074], [7.974, 6.123, 15.203], [0.062, 7.996, 18.156], [6.716, 2.031, 16.135], [7.809, 6.402, 19.551], [7.157, 6.127, 16.708], [2.174, 1.061, 17.781], [4.847, 0.761, 18.157], [2.524, 6.722, 14.057], [4.966, 1.677, 12.162], [7.25, 1.191, 18.654], [3.34, 4.944, 15.057]]}, "run_times": ["melt and quench of 2 cells with the learned potential PET-MAD, 64 runs (166 atoms): 2,285 to 4,811 s each on 4 vCPUs (AMD EPYC, Intel Xeon).", "r²SCAN relaxation, 128 runs (166 atoms): 95 to 694 s each on 16 vCPUs (AMD EPYC, Intel Xeon).", "HSE06 single point, 4 runs (166 atoms): 393 to 558 s each on 16 vCPUs (AMD EPYC)."]}